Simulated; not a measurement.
{"formula": "Ra2MnPaO6", "space_group": "I4/mmm", "property": "Bader charges", "method": {"name": "r²SCAN+U (U = 1.7 eV on Mn), with Bader's analysis of the density", "program": "our DFT code", "known_error": "In our tests on over 100 crystals, our DFT code's and VASP's mean charges of an element differed by 0.01 e in the median, and by about 0.3 e at most, in perchlorates, where our DFT code's match a calculation with all the electrons."}, "notes": ["A Bader charge is not an oxidation state: in a salt it's usually smaller, and in an alloy it also counts how the atoms share the space.", "Our own script averages the atoms' charges, and gives any maximum of the density on a bond between two like atoms of a non-metal or metalloid to those atoms.", "The values leave out spin–orbit coupling.", "The remaining notes are on the crystal's structure and ground state.", "Nearly all the compounds of Ra from which the hull is built are copies of like elements' compounds, so a missing competing phase is likelier than usual.", "Few compounds of Pa have been made, so a missing competing phase is likelier than usual.", "In our tests on oxides, the gap in r²SCAN with a U missed measured ones by 0.5 eV on average, and was about as often too wide as too narrow.", "r²SCAN+U can choose the wrong magnetic order, or give one to a crystal that really has none.", "With a U, an order of the d orbitals can distort a crystal far more than it really does."], "caution": "The crystal's structure or ground state is in some doubt; see the notes after the results.", "structure": {"cell": {"a": 5.898, "c": 8.987}, "sites": [["Ra", "4d", 0, 0.5, 0.25], ["Mn", "2a", 0, 0, 0], ["Pa", "2b", 0, 0, 0.5], ["O", "4e", 0, 0, 0.2661], ["O", "8h", 0.2343, 0.2343, 0]], "relaxed_in": "r²SCAN+U (U = 1.7 eV on Mn)", "starting_structure": "a guess, made by putting other elements into another crystal's structure, with its cell estimated from like compounds, by learned potentials and a fit to DFT's volumes"}, "values": {"mean_charges_e": {"Ra": 1.62, "Mn": 1.82, "Pa": 2.84, "O": -1.32}, "mean_basin_volumes_Å3": {"Ra": 25.4, "Mn": 8.5, "Pa": 15.0, "O": 13.7}}, "ground_state": {"method": "r²SCAN+U", "program": "our DFT code", "energy_above_hull_meV_per_atom": 0, "magnetic_order": "antiferromagnetic"}, "notes_on_the_results": {"notes": ["The remaining notes are on the crystal's structure and ground state.", "The crystal's relaxation began in space group Fm-3m with 10 atoms in the primitive cell, and didn't keep that symmetry.", "In rougher runs, whose k-points may differ, another magnetic order lies only 1.0 meV per Mn above the one that is given, and has a gap in r²SCAN+U that is about 0.3 eV wider."]}, "run_times": {"this_property": ["Our DFT code, r²SCAN+U single point with Bader charges (20 atoms, 216 k-points, spin-polarised): 45 s on 16 vCPUs (Intel Xeon)."]}}